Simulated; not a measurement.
{"material": "amorphous SiO₂/largely crystalline HfO₂ with an oxide layer of 75% Al and 25% La", "family": "dipole layers between amorphous silica and largely crystalline hafnia", "design": {"dopant": "Al", "codopant": "La", "share": 25}, "added_cations_1e14_per_cm2": {"Al": 5.44, "La": 1.81}, "method": "Learned potentials made this structure. NEP89 quenched the two films, and PET-MAD relaxed them, and then, with every mass set to 25 u, melted the middle of the stack at 5000 K, held it at 3200 K for 4.5 ps, cooled it to 1400 K in 9 ps and then to 100 K, and relaxed it. r²SCAN at 500 eV (PAW, Γ point, dipole correction) then relaxed it for up to 12 steps, towards 0.12 eV/Å. Atoms tagged 0 stayed where the potentials put them, and those tagged 2 moved as one body. The undoped stacks' and crystalline oxides' values were calculated beforehand in the DFT code, with the same PAW files. A threshold shift is the vacuum step of a blank, which is the same stack with a layer of HfO₂, less this stack's.", "check_against_measurements": "This method missed its check: for six elements, differences between mean shifts were 0.32 V off, where 0.25 was allowed and predicting no change gives 0.44. That supports a large change's direction, and not its size. The other quantities are unchecked. Measured with Al alone, in other stacks: +40 mV for each 10¹⁴/cm² (Suarez-Segovia et al., IEEE Electron Device Letters), and +0.12 V for 0.56 nm of its oxide (Zheng et al., IEEE Transactions on Electron Devices, 2022).", "limits": "There is no silicon channel, gate metal or fixed charge, and the layer was put at the interface by hand. The potentials have no explicit long-range electrostatics. PET-MAD's energies favour large dipoles more than r²SCAN's do, so it probably exaggerates differences between layers. The slab's free faces can set its gap. The melt's height is fixed by an assumed volume for each oxide, which the added thickness mostly repeats.", "note": "This is one small glass. Its step scatters from glass to glass by 0.6 to 1.2 V, depending on the layer, so only the mean of many is a prediction. A state's shares are as the DFT code divides it among the atoms, and another division would give other shares.", "zero_of_the_shifts": "The blank only adds HfO₂ to HfO₂, which should shift nothing, yet its vacuum step lies 0.26 ± 0.05 V from that of the stack with no layer, for an unknown cause. So the zero of these shifts is unsure by about that much, and those from the blank were mostly more negative than the measured ones. This layer's mean shift is negative from the blank and positive from the stack with no layer, so the calculation doesn't show which way it moves a threshold.", "threshold_shift_of_all_cells_V": {"mean": -0.22, "standard_error": 0.081, "cells": 126, "mean_from_the_stack_with_no_layer": 0.052}, "r2SCAN": {"vacuum_step_hafnia_less_silica_eV": -0.393, "slab_gap_eV": 4.167, "highest_filled_state_shares": {"Si": 0.0, "O": 0.96, "Hf": 0.04, "Al": 0.0, "La": 0.0}, "lowest_empty_state_shares": {"Si": 0.11, "O": 0.52, "Hf": 0.24, "Al": 0.12, "La": 0.02}, "threshold_shift_V": -1.52, "largest_force_left_eV_per_angstrom": 0.083, "dopants": {"Al": {"effective_coordination_number": 4.21, "oxygen_bond_angstrom": 1.795, "share_of_its_oxygens_on_Si": 0.42, "share_of_its_oxygens_on_Hf": 0.37}, "La": {"effective_coordination_number": 6.55, "oxygen_bond_angstrom": 2.538, "share_of_its_oxygens_on_Si": 0.33, "share_of_its_oxygens_on_Hf": 0.67}}, "Si_O_Si_bridges": 42, "oxygens_on_one_Si": 12, "O_O_bonds": 0}, "structure_from_the_learned_potentials": {"cell_angstrom": [10.5, 10.5, 29.0], "elements": "Si Si O O O O Si Si O Si Si Si O O Si O O O O O Si Si Si O Si Si O O Si Si O Si O O O O O Si Si O O O O O O O O O O O Si O Si O O O Si O O O Si O O O O O O O O Si Si O O O O O O O O Hf Hf O Hf Hf O O Hf O O Hf Hf O O O Hf O O O O O O O Hf O O Hf Hf Hf Hf O O Hf Hf O O O Hf Hf O O O O O O Hf O O Hf Hf O O O O Hf O O Hf O O O Hf O Hf O Al O Al Al O O La Al Al La O O O O O O Al O O O", "tags": "01010001011101111101010101100000111011110001101110110101101000011001101012222211222222211221121212121111111222211221222111212212121221111122111111111111111111111111", "positions_angstrom": [[0.085, 1.847, 6.461], [0.995, 8.052, 9.475], [5.733, 1.923, 9.124], [9.395, 2.083, 12.605], [9.48, 2.924, 5.83], [9.494, 8.159, 6.401], [8.336, 3.964, 6.457], [1.173, 8.352, 12.636], [6.788, 7.422, 6.171], [3.02, 2.683, 11.583], [6.923, 1.32, 9.985], [3.384, 10.282, 12.475], [6.843, 3.628, 5.882], [3.977, 9.126, 11.541], [4.97, 7.906, 11.304], [1.462, 3.157, 11.93], [4.611, 6.514, 12.026], [8.721, 8.564, 10.677], [8.656, 5.58, 6.352], [10.234, 8.589, 13.268], [0.212, 9.227, 6.752], [10.315, 3.269, 11.847], [4.4, 2.756, 8.728], [4.172, 3.147, 12.754], [8.275, 7.118, 6.833], [8.825, 7.135, 9.877], [1.18, 8.554, 11.003], [4.267, 8.167, 5.39], [3.259, 9.254, 6.14], [3.869, 7.798, 8.508], [1.657, 8.867, 6.029], [5.261, 3.991, 6.143], [8.604, 6.277, 16.081], [8.197, 5.992, 10.821], [2.122, 9.576, 13.188], [4.216, 2.88, 5.518], [6.715, 10.245, 10.279], [7.849, 1.548, 12.751], [8.287, 5.397, 12.349], [3.595, 3.179, 10.117], [1.594, 2.156, 5.912], [10.28, 0.24, 6.265], [2.362, 7.375, 8.936], [4.947, 7.77, 9.709], [4.449, 1.956, 15.607], [8.092, 7.309, 8.453], [8.372, 1.473, 9.331], [2.951, 1.067, 11.568], [6.941, 4.548, 12.656], [3.715, 9.208, 7.71], [7.674, 6.849, 14.917], [6.431, 8.285, 11.917], [5.203, 6.975, 6.069], [8.329, 6.571, 13.444], [8.313, 3.641, 8.037], [8.052, 10.31, 12.645], [7.497, 9.338, 11.353], [0.012, 2.103, 8.062], [10.383, 6.866, 9.55], [4.516, 6.73, 7.508], [3.172, 1.799, 6.189], [5.078, 5.465, 5.443], [3.427, 1.845, 7.8], [9.71, 4.616, 12.48], [9.937, 3.352, 10.27], [3.462, 0.288, 5.632], [4.916, 3.97, 7.755], [4.512, 0.325, 13.477], [6.982, 1.993, 11.461], [9.313, 2.744, 8.931], [2.019, 6.004, 14.46], [0.502, 9.185, 8.37], [8.102, 0.754, 17.889], [4.324, 4.379, 21.798], [1.847, 2.624, 23.555], [4.656, 6.129, 23.609], [9.906, 2.622, 23.61], [1.847, 6.126, 23.556], [0.248, 8.1, 17.605], [9.312, 6.149, 18.003], [3.213, 9.626, 22.082], [7.096, 9.627, 23.554], [5.801, 7.875, 23.184], [0.55, 4.371, 23.185], [4.324, 0.877, 21.798], [1.796, 7.876, 21.597], [0.549, 7.872, 23.184], [9.352, 0.015, 15.314], [8.212, 2.529, 19.9], [0.552, 0.872, 23.185], [8.464, 9.625, 22.082], [0.458, 2.671, 19.553], [1.568, 10.088, 15.92], [9.576, 0.873, 21.797], [5.166, 5.253, 13.368], [7.046, 7.872, 21.597], [4.225, 9.925, 16.234], [1.847, 9.624, 23.555], [0.162, 0.78, 17.849], [7.098, 6.128, 23.557], [0.334, 4.344, 17.589], [0.431, 9.608, 19.748], [6.782, 4.415, 19.43], [7.627, 8.513, 14.892], [5.494, 0.897, 17.972], [1.579, 7.813, 19.517], [1.662, 4.445, 19.363], [3.213, 6.128, 22.083], [5.799, 0.875, 23.185], [4.655, 9.625, 23.609], [7.094, 2.624, 23.554], [4.314, 2.677, 18.264], [9.446, 9.632, 18.382], [9.907, 6.123, 23.607], [1.796, 4.375, 21.599], [2.948, 9.701, 19.946], [8.463, 2.622, 22.083], [8.464, 6.123, 22.082], [4.653, 2.628, 23.61], [8.226, 9.702, 19.987], [2.107, 7.069, 15.665], [2.842, 6.155, 19.926], [9.574, 4.371, 21.798], [8.298, 4.356, 18.065], [3.213, 2.627, 22.082], [7.046, 0.874, 21.598], [2.97, 2.62, 19.918], [5.798, 4.376, 23.186], [9.45, 2.654, 18.173], [7.044, 4.377, 21.599], [5.686, 6.131, 19.358], [1.796, 0.877, 21.598], [9.574, 7.874, 21.795], [6.759, 7.848, 19.462], [5.594, 8.192, 17.728], [8.192, 6.136, 19.873], [6.831, 0.898, 19.548], [2.946, 0.973, 17.913], [4.325, 7.877, 21.796], [9.906, 9.623, 23.609], [1.58, 0.904, 19.481], [0.384, 6.158, 19.375], [4.271, 9.647, 18.312], [5.697, 9.629, 19.811], [0.744, 3.586, 15.967], [2.98, 4.232, 17.856], [8.992, 9.358, 14.116], [4.945, 1.95, 13.929], [5.61, 4.118, 17.696], [8.262, 7.969, 18.092], [6.447, 0.046, 15.973], [1.656, 8.46, 16.55], [0.24, 0.912, 15.975], [4.432, 6.116, 17.238], [3.532, 5.355, 14.485], [6.807, 1.77, 13.994], [1.678, 2.048, 15.678], [1.001, 4.814, 14.787], [9.794, 2.524, 16.131], [1.719, 6.871, 13.083], [3.012, 0.796, 16.051], [5.66, 2.662, 19.791], [6.133, 6.224, 14.883], [2.819, 8.151, 17.908]]}, "structure_after_r2SCAN": {"cell_angstrom": [10.5, 10.5, 29.0], "elements": "Si Si O O O O Si Si O Si Si Si O O Si O O O O O Si Si Si O Si Si O O Si Si O Si O O O O O Si Si O O O O O O O O O O O Si O Si O O O Si O O O Si O O O O O O O O Si Si O O O O O O O O Hf Hf O Hf Hf O O Hf O O Hf Hf O O O Hf O O O O O O O Hf O O Hf Hf Hf Hf O O Hf Hf O O O Hf Hf O O O O O O Hf O O Hf Hf O O O O Hf O O Hf O O O Hf O Hf O Al O Al Al O O La Al Al La O O O O O O Al O O O", "tags": "01010001011101111101010101100000111011110001101110110101101000011001101012222211222222211221121212121111111222211221222111212212121221111122111111111111111111111111", "positions_angstrom": [[0.085, 1.847, 6.461], [1.012, 8.093, 9.482], [5.733, 1.923, 9.124], [9.429, 2.195, 12.584], [9.48, 2.924, 5.83], [9.494, 8.159, 6.401], [8.336, 3.964, 6.457], [1.21, 8.601, 12.57], [6.788, 7.422, 6.171], [3.006, 2.855, 11.525], [6.941, 1.366, 9.974], [3.452, 10.467, 12.392], [6.843, 3.628, 5.882], [4.013, 9.305, 11.443], [4.966, 8.038, 11.278], [1.457, 3.325, 11.878], [4.558, 6.665, 12.007], [8.705, 8.619, 10.67], [8.656, 5.58, 6.352], [10.294, 8.854, 13.251], [0.212, 9.227, 6.752], [10.311, 3.396, 11.814], [4.4, 2.756, 8.728], [4.155, 3.363, 12.657], [8.275, 7.118, 6.833], [8.82, 7.185, 9.882], [1.197, 8.759, 10.938], [4.267, 8.167, 5.39], [3.259, 9.254, 6.14], [3.869, 7.798, 8.508], [1.657, 8.867, 6.029], [5.261, 3.991, 6.143], [8.629, 6.619, 15.922], [8.142, 6.036, 10.773], [2.196, 9.783, 13.128], [4.216, 2.88, 5.518], [6.705, 10.307, 10.285], [7.875, 1.691, 12.704], [8.248, 5.511, 12.32], [3.583, 3.288, 10.048], [1.594, 2.156, 5.912], [10.28, 0.24, 6.265], [2.362, 7.375, 8.936], [4.961, 7.822, 9.691], [4.357, 2.337, 15.391], [8.092, 7.309, 8.453], [8.391, 1.461, 9.308], [2.956, 1.241, 11.513], [6.896, 4.702, 12.69], [3.715, 9.208, 7.71], [7.674, 7.124, 14.76], [6.418, 8.39, 11.929], [5.203, 6.975, 6.069], [8.343, 6.767, 13.315], [8.313, 3.641, 8.037], [8.075, 10.46, 12.574], [7.503, 9.418, 11.354], [0.012, 2.103, 8.062], [10.394, 6.921, 9.622], [4.516, 6.73, 7.508], [3.172, 1.799, 6.189], [5.078, 5.465, 5.443], [3.427, 1.845, 7.8], [9.667, 4.724, 12.436], [9.92, 3.411, 10.242], [3.462, 0.288, 5.632], [4.916, 3.97, 7.755], [4.62, 0.528, 13.338], [7.032, 2.132, 11.397], [9.313, 2.744, 8.931], [2.014, 6.356, 14.378], [0.502, 9.185, 8.37], [8.006, 1.202, 17.693], [4.211, 4.886, 21.597], [1.734, 3.131, 23.355], [4.543, 6.636, 23.409], [9.793, 3.128, 23.41], [1.734, 6.633, 23.356], [0.187, 8.563, 17.417], [9.232, 6.61, 17.855], [3.1, 10.133, 21.882], [6.983, 10.134, 23.354], [5.688, 8.382, 22.984], [0.436, 4.878, 22.984], [4.21, 1.384, 21.598], [1.683, 8.383, 21.396], [0.436, 8.379, 22.983], [9.292, 0.35, 15.225], [8.1, 3.008, 19.696], [0.439, 1.379, 22.985], [8.351, 10.132, 21.882], [0.343, 3.155, 19.376], [1.472, 10.54, 15.756], [9.463, 1.38, 21.597], [5.127, 5.45, 13.367], [6.933, 8.379, 21.396], [4.077, 10.345, 16.07], [1.734, 10.131, 23.355], [0.074, 1.266, 17.677], [6.985, 6.634, 23.356], [0.23, 4.792, 17.418], [0.323, 10.086, 19.558], [6.671, 4.909, 19.238], [7.632, 8.775, 14.725], [5.388, 1.365, 17.786], [1.477, 8.292, 19.328], [1.566, 4.919, 19.175], [3.099, 6.635, 21.882], [5.686, 1.382, 22.984], [4.542, 10.132, 23.409], [6.981, 3.131, 23.354], [4.223, 3.154, 18.074], [9.365, 10.104, 18.176], [9.794, 6.63, 23.407], [1.683, 4.882, 21.399], [2.83, 10.203, 19.758], [8.35, 3.129, 21.883], [8.35, 6.63, 21.882], [4.54, 3.135, 23.41], [8.121, 10.174, 19.774], [2.071, 7.492, 15.519], [2.751, 6.647, 19.71], [9.461, 4.878, 21.598], [8.195, 4.832, 17.904], [3.1, 3.134, 21.882], [6.933, 1.381, 21.398], [2.864, 3.117, 19.717], [5.685, 4.883, 22.985], [9.338, 3.127, 17.991], [6.93, 4.884, 21.399], [5.604, 6.653, 19.131], [1.683, 1.384, 21.397], [9.461, 8.381, 21.595], [6.688, 8.365, 19.259], [5.559, 8.764, 17.501], [8.084, 6.644, 19.685], [6.733, 1.381, 19.345], [2.846, 1.452, 17.732], [4.212, 8.384, 21.595], [9.793, 10.13, 23.409], [1.468, 1.395, 19.298], [0.29, 6.632, 19.209], [4.154, 10.151, 18.164], [5.583, 10.116, 19.644], [0.64, 4.009, 15.814], [2.876, 4.705, 17.658], [9.033, 9.633, 14.062], [4.979, 2.174, 13.786], [5.507, 4.606, 17.506], [8.184, 8.444, 17.864], [6.333, 0.213, 15.855], [1.598, 8.911, 16.364], [0.147, 1.354, 15.816], [4.311, 6.597, 17.084], [3.515, 5.69, 14.497], [6.825, 1.95, 13.918], [1.58, 2.49, 15.511], [0.939, 5.219, 14.645], [9.689, 2.958, 15.941], [1.771, 7.121, 12.948], [2.908, 1.248, 15.878], [5.554, 3.154, 19.596], [6.128, 6.53, 14.764], [2.744, 8.627, 17.738]]}, "run_times": ["melt and quench of 2 cells with the learned potential PET-MAD, 64 runs (164 atoms): 3,128 to 5,920 s each on 4 vCPUs (AMD EPYC).", "r²SCAN relaxation, 128 runs (164 atoms): 128 to 1,549 s each on 16 vCPUs (AMD EPYC, Intel Xeon).", "HSE06 single point, 4 runs (164 atoms): 584 to 747 s each on 16 vCPUs (Intel Xeon)."]}